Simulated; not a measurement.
{"formula": "Ba2Al7Si", "space_group": "P-4m2", "property": "surface energy and work function", "of": {"face": "(1 1 2)", "termination": "2 Al, with Ba2Al3Si at 0.69 Å beneath it as cut"}, "method": {"name": "r²SCAN on a slab", "program": "dft", "known_error": "In our r²SCAN tests, work functions were 0.2 eV too low on average and up to 0.7 (37 faces of 16 crystals), and five elements' mean surface energies within 21% of measurement; compounds' are untested."}, "notes": ["The surface stress is rough: in our test on one face of a metal, it went from 0.8 to 1.9 N/m with the mesh and the thickness.", "The cut breaks 16.8 Ba–Al (3.52 to 3.63 Å), 7.2 Al–Al (2.66 to 2.72 Å), 2.4 Al–Si (2.66 Å) and 2.4 Ba–Si (3.55 Å) bonds per nm², besides 2.4 Al–Al (3.25 Å) contacts, for the two new faces together.", "The slab is bare and stoichiometric. A learned potential (PET-OMat) chose its cut and starting positions, from which r²SCAN relaxed it. A reconstruction may have been missed, and no other thickness was tried."], "structure": {"cell": {"a": 4.599, "c": 11.025}, "sites": [["Ba", "2g", 0, 0.5, 0.2549], ["Al", "1a", 0, 0, 0], ["Al", "1b", 0.5, 0.5, 0], ["Al", "1c", 0.5, 0.5, 0.5], ["Al", "2g", 0, 0.5, 0.6221], ["Al", "2g", 0, 0.5, 0.868], ["Si", "1d", 0, 0, 0.5]], "relaxed_in": "r²SCAN", "starting_structure": "a calculated one from the Alexandria database", "slab": {"atoms": 40, "thickness_A": 11.2, "surface_cell": {"a": 6.5, "b": 12.8, "gamma": 90.0}}}, "values": {"surface_energy_J_per_m2": 0.73, "work_function_eV": 3.59, "tensile_surface_stress_averaged_over_directions_N_per_m": 1.6, "outer_atoms_move_out_from_slab_middle_A": {"Al": -0.16}}, "ground_state": {"method": "r²SCAN", "program": "dft", "energy_above_hull_meV_per_atom": 46, "magnetic_order": "none"}, "run_times": {"this_property": ["The learned potential PET-OMat, first guess at the structure, which DFT may not use (10 atoms): 12 s on 4 vCPUs (AMD EPYC).", "The learned potential PET-OMat, screening and relaxations of candidate slabs, 3 runs (at most 112 atoms): from 26 s (1 face) to 6.0 min (13 faces) on 16 vCPUs, summing to 6.9 min.", "r²SCAN relaxation in a fixed cell, 4 runs (cell with vacuum): from 8 s (10 atoms, 64 k-points, 4 steps) to 48 s (40 atoms, 18 k-points, 5 steps) on 16 vCPUs, summing to 2.1 min.", "r²SCAN single point, 4 runs: from 32 s (10 atoms, 144 k-points, cell with vacuum) to 5.0 min (40 atoms, 45 k-points, cell with vacuum) on 4 vCPUs (Intel Xeon), summing to 8.4 min.", "r²SCAN single point, 4 runs: from 12 s (10 atoms, 864 k-points) to 37 s (30 atoms, 60 k-points, cell with vacuum) on 16 vCPUs (Intel Xeon), summing to 97 s.", "Together these used 3.4 vCPU-hours.", "These runs were for 4 cuts of its faces together."]}}